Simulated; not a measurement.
{"formula": "BaGaSbS4", "space_group": "P2_1/m", "property": "band gap under pressure", "method": {"name": "r²SCAN+rVV10, from cells of slightly less and more volume with the shape and atoms relaxed, at 0 K", "program": "dft", "known_error": "In our tests of r²SCAN on nine mostly stiff crystals without moments, the gap's dE/d ln V was on average 1.0 eV from the measured one and its dE/dP 7 meV per GPa, though a soft crystal's error per GPa can be many times that."}, "notes": ["The slopes leave out spin–orbit coupling, which can change them.", "The remaining notes are on the crystal's structure and ground state.", "The gap in r²SCAN+rVV10 is typically 20 to 30% too narrow, by our tests."], "caution": "Some of these results are doubtful; see the notes after them.", "structure": {"cell": {"a": 7.023, "b": 6.743, "c": 8.337, "beta": 107.85}, "sites": [["Ba", "2e", 0.2403, 0.25, 0.4664], ["Ga", "2e", 0.7606, 0.25, 0.816], ["Sb", "2e", 0.275, 0.25, 0.0073], ["S", "2e", 0.884, 0.25, 0.603], ["S", "2e", 0.9622, 0.25, 0.0889], ["S", "4f", 0.46, 0.0084, 0.222]], "relaxed_in": "r²SCAN+rVV10", "starting_structure": "a calculated one from the Alexandria database"}, "values": {"gap_slope_with_pressure_meV_per_GPa": null, "gap_slope_with_log_volume_eV": null, "least_direct_gap_slope_with_log_volume_eV": 0.46, "hydrostatic_bulk_modulus_GPa": 14.3}, "ground_state": {"method": "r²SCAN+rVV10", "program": "dft", "energy_above_hull_meV_per_atom": 82, "band_gap_eV": 2.46, "band_gap_with_spin_orbit_eV": 2.42, "magnetic_order": "none"}, "notes_on_the_results": {"notes": ["With 0.5% less and more volume (steps of 0.005 in ln V), and the shape and atoms relaxed, the pressure changes by +0.076 and −0.066 GPa, which is a bulk modulus of 14.3 GPa. Each 1% of volume changes a by 1.67%, b by 0.10% and c by −0.79%, and the angles too.", "The r²SCAN+rVV10 gap changes by +2.1 meV when squeezed and by −4.9 meV when stretched. Those make no single slope. The squeezed side alone gives a dE/d ln V of −0.42 eV and the stretched side −0.99, and neither counts as a result.", "The least direct gap changes by −2.0 meV when squeezed and by +2.7 meV when stretched, so its dE/d ln V is 0.46 eV and its dE/dP is −32.5 meV per GPa.", "The usual steps of 2%, with a looser tolerance on the forces, were set aside, since their modulus differed from the one that their energies imply. The cause may be numerical, but these results may also hold only for small changes of volume. Even at the small step the two sides' moduli differ by about a tenth or more, so their mean is rough.", "A slope of under 1 eV in the volume is within the method's error, so even its sign is unsure.", "The three cells that give the values were all relaxed in the DFT code. The run times, inputs and messages also cover those of the larger steps."]}, "run_times": {"this_property": ["r²SCAN+rVV10 relaxation in a fixed cell, 9 runs (14 atoms, 96 k-points): from 14 s (4 steps) to 24 s (6 steps) on 16 vCPUs (AMD EPYC), summing to 2.9 min.", "r²SCAN+rVV10 single point with band energies, 3 runs (14 atoms, 24 k-points, bands at 52 k-points): 7 to 10 s each on 16 vCPUs (AMD EPYC), summing to 26 s.", "r²SCAN+rVV10 relaxation in a fixed cell, 5 runs (14 atoms, 96 k-points): from 33 s (4 steps) to 1.8 min (3 steps) on 4 vCPUs (Intel Xeon), summing to 5.9 min.", "r²SCAN+rVV10 single point with band energies, 3 runs (14 atoms, 24 k-points, bands at 52 k-points): 22 to 30 s each on 4 vCPUs (Intel Xeon), summing to 77 s.", "Together these used 82 vCPU-minutes."]}}